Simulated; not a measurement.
{"formula": "CrFe14Co", "space_group": "Cmmm", "property": "magnetic ground state among collinear orders", "method": {"name": "r²SCAN", "program": "dft", "known_error": "On metals of V to Ni other than oxides and halides in our tests, it told rightly whether a magnet has a net moment or is an antiferromagnet in 82 of 96, made strong magnets' net moments 14% too large on average, and gave moments to 13 of 22 that have no magnetic order. Its competing phases and elements may have used any of our builds. Put on one zero, their energies agreed within 0.13 meV per atom in nine of ten, but about one magnetic run in fifty ended in another state."}, "notes": ["The moments are spins alone, and a site's is that within a sphere whose radius is about 0.4 of its atom's shortest bond.", "A label such as Fe1 counts that element's sites, in the structure's order.", "Moments that are too large can reverse the polarisation's sign, as they do in iron.", "r²SCAN puts the magnetic metals Cr, Fe and Co too low in energy beside many of their compounds, so one that has been made can seem unstable, most of all where that element is among its competing phases.", "In our tests r²SCAN made most magnetic metals' net moments too large, a few by over half. A weak moment can be several times too large, and even a large one may not be real."], "caution": "Some of these results are doubtful; see the notes after them.", "values": {"magnetic_order": "ferrimagnetic", "kind_of_order_is_decided_in_this_method": true, "net_moment_μB_per_formula_unit": 35.06, "magnetisation_T": 2.19, "site_moments_μB": {"Cr": -2.71, "Fe1": 2.75, "Fe2": 2.77, "Fe3": 2.74, "Fe4": 2.75, "Fe5": 2.68, "Fe6": 2.74, "Co": 1.89}, "spin_polarisation_at_fermi_level_percent": -25, "list_of_orders": [{"order": "the ground state's order (spins opposed in none of the Fe1–Fe6 pairs at 2.45 Å, none of the Fe3–Fe5 pairs at 2.47 Å, none of the Fe4–Fe5 pairs at 2.47 Å, all of the Cr–Fe3 pairs at 2.48 Å and none of the Fe2–Fe4 pairs at 2.48 Å)", "energy_meV_per_magnetic_atom": 0}, {"order": "spins opposed in none of the Fe1–Fe6 pairs at 2.45 Å, none of the Fe3–Fe5 pairs at 2.47 Å, none of the Fe4–Fe5 pairs at 2.47 Å, all of the Cr–Fe3 pairs at 2.48 Å and all of the Fe2–Fe4 pairs at 2.48 Å", "energy_meV_per_magnetic_atom": 96}, {"order": "spins opposed in all of the Fe1–Fe6 pairs at 2.45 Å, none of the Fe3–Fe5 pairs at 2.47 Å, none of the Fe4–Fe5 pairs at 2.47 Å, all of the Cr–Fe3 pairs at 2.48 Å and none of the Fe2–Fe4 pairs at 2.48 Å", "energy_meV_per_magnetic_atom": 106}]}, "structure": {"cell": {"a": 5.713, "b": 8.104, "c": 8.067}, "sites": [["Cr", "2a", 0, 0, 0], ["Fe", "2c", 0.5, 0, 0.5], ["Fe", "2d", 0, 0, 0.5], ["Fe", "4e", 0.25, 0.25, 0], ["Fe", "4f", 0.25, 0.25, 0.5], ["Fe", "8n", 0, 0.2487, 0.25], ["Fe", "8o", 0.2552, 0, 0.2508], ["Co", "2b", 0.5, 0, 0]], "relaxed_in": "r²SCAN", "starting_structure": "a calculated one from the Alexandria database"}, "ground_state": {"method": "r²SCAN", "program": "dft", "energy_above_hull_meV_per_atom": 20}, "notes_on_the_results": {"notes": ["By their coarse meshes of k-points, the list's energies can be several meV off.", "The polarisation is averaged over about 0.1 eV, and is negative since it favours the minority spin.", "Spins are parallel out to 2.46 Å, and opposed in all of the Cr–Fe3 pairs at 2.48 Å and in none of the Fe1–Fe4 pairs at 2.48 Å.", "This is the lowest state found from 88 collinear starts. The list's distances and energies, per Cr or Fe or Co atom, are from rougher runs with fewer k-points, on the structure relaxed from parallel spins. Some spins of a parallel start turned over by themselves, so there is no relaxed parallel state to compare with. The list leaves out further states, from +158 up."]}}